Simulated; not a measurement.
{"formula": "WMo2Br12", "space_group": "P-31m", "property": "magnetocrystalline anisotropy and orbital moments", "method": {"name": "r²SCAN with spin–orbit coupling, in the projected form, by second variation", "program": "dft", "known_error": "On insulators with first-row d³ or high-spin d⁵ ions in our tests, it missed the measured anisotropy by up to 0.35 meV per magnetic atom. On eight of those in the DFT code, second variation missed by up to 0.13 meV, which was half of that crystal's measured value, and gave the wrong sign for one with a tiny anisotropy. r²SCAN has no unique form for spins that can tilt. On 60 random magnets with small cells, in the DFT code but with older PAW data and coarser k-meshes, the spin–orbit part in its multicollinear form, which we trust less, differed from the projected form's by a median of 21%, and had the other sign for 6. In the projected form, second variation came within 10% of self-consistent runs for 56 of the 58 of those that had both."}, "notes": ["Spin–orbit coupling is added to the collinear state by second variation. In r²SCAN the spin moments within atomic spheres are Mo ±2.15 μB. This calculation leaves out the U, so its moments and gap differ from the ground state's. Without spin–orbit coupling, and on a rough k-mesh, the gap is about 0.6 eV.", "With 4d and 5d ions we have set three insulators against measurements, whose sizes are uncertain by a factor of two or three. For SrRu₂O₆ and NaOsO₃ r²SCAN gave the measured easy axis, but a smaller size, by up to about five times, or fifteen with canting left out. For (NH₄)₂ReF₆, with rubidium standing in for its ammonium, it gave about twice the size that a powder's susceptibility suggests, and the other sign.", "The anisotropy is for 0 K, and includes the dipolar energy. We haven't tested the orbital moments against measurements.", "The remaining notes are on the crystal's structure and ground state.", "r²SCAN+U+rVV10 can choose the wrong magnetic order, or give one to a crystal that really has none."], "caution": "Some of these results are doubtful; see the notes after them.", "values": {"anisotropy_constant_MJ_per_m3": 0.022, "anisotropy_energy_meV_per_magnetic_atom": 0.03, "easy_axis": "c", "direction_is_clear_of_the_known_error": false, "orbital_moments_μB": {"spins along c": {"Mo": -0.013}, "spins along [1 −1 0]": {"Mo": -0.013}}}, "structure": {"cell": {"a": 6.486, "c": 12.058}, "sites": [["W", "1a", 0, 0, 0], ["Mo", "2d", "1/3", "2/3", 0.5], ["Br", "6k", 0.3104, 0, 0.1174], ["Br", "6k", 0.342, 0, 0.6262]], "relaxed_in": "r²SCAN+U+rVV10 (U = 3 eV on W and 2.7 eV on Mo)", "starting_structure": "a calculated one, made by putting other elements into a structure from the Materials Project or the Crystallography Open Database and relaxing it with the learned potential PET-OMat"}, "ground_state": {"method": "r²SCAN+U+rVV10", "program": "dft", "energy_above_hull_meV_per_atom": 2, "magnetic_order": "antiferromagnetic"}, "notes_on_the_results": {"notes": ["In the calculated order, spins are opposed in all of the Mo–Mo pairs at 3.74 Å. The real crystal's pattern can be another.", "The easy axis comes out as c. Spins at right angles to it, along [1 −1 0], cost 0.0299 meV per magnetic atom more, so K = 0.0218 MJ/m³, to within about 0.0064 from the k-points and their smearing. K is less than semilocal functionals usually miss by in an insulator, so which direction is easier isn't settled.", "In meV per magnetic atom, the energy along [1 −1 0] less that along c is made of +0.0176 from spin–orbit coupling in second variation and +0.0122 from the dipolar fields between the atoms (without a sample's shape). Half the change in each element's spin–orbit energy is W +0.0395, Mo −0.0285, Br +0.0220. That splits what two elements cause together equally between them, and would add up to the first part if second order were exact. Here the shares add up to +0.0330, which is far from it, so they are at best a rough guide to which element causes the anisotropy.", "Orbital moments are means over a site's atoms, projected on orthogonalised (Löwdin) atomic orbitals, in second variation, and positive where parallel to the atom's spin.", "The elements' parts nearly cancel, so second variation may be far off a self-consistent result.", "The dipolar part is summed over the spin density of the run without spin–orbit coupling. It leaves out each atom's field on itself, taking an atom to be all the points that lie nearest to it. With touching spheres as the atoms, it would be +0.0118 meV per magnetic atom, in place of +0.0122.", "In its projected form, r²SCAN sees the spin density only along the direction that is being tested, so a tilt of the spins away from that direction has no exchange field.", "By the DFT code's own check, second variation's spin–orbit part may be off even in sign, through terms of higher order in the coupling or too coarse a k-mesh.", "The finest k-mesh has 384 points, with a smearing of 0.05 eV. The directions are compared by their free energies at that smearing. The PAW data and the cutoff, of 495 eV, are the defaults of the DFT code.", "The remaining notes are on the crystal's structure and ground state.", "A U works against bonds between atoms of Mo or W, and favours moments in their place. In this crystal, atoms of Mo or W have moments, and their polyhedra share edges or faces. Not all such neighbours really bond. But if these do, their moments, their couplings and the gap may be false, and a form with shorter bonds may be more stable.", "The gap in r²SCAN+U+rVV10 may be too narrow, but a U on Mo or W can also open a gap in a crystal that is really a metal."]}, "run_times": {"this_property": ["r²SCAN single point, 2 runs (15 atoms, spin-polarised): 28 s (32 k-points) and 37 s (48 k-points) on 4 vCPUs (Intel Xeon).", "NumPy and SciPy, dipolar sum over the spin density: 28 s on 4 vCPUs (Intel Xeon).", "r²SCAN single point with force-theorem magnetic anisotropy, continued from the converged state (15 atoms, 48 k-points, 384-point k-mesh for the non-self-consistent bands, spin-polarised): 4.4 min on 4 vCPUs (Intel Xeon).", "Together these used 24 vCPU-minutes."]}}